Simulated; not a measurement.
{"formula": "TiS2", "space_group": "P-3m1", "property": "relaxed structure and formation energy", "method": {"name": "r²SCAN+rVV10", "program": "dft", "known_error": "On layered crystals in our tests, it missed measured formation enthalpies by 0.08 eV per atom and volumes by 1.9% on average. Its competing phases and elements may have used one too. Put on one zero, their energies agreed within 0.13 meV per atom in nine of ten, but about one magnetic run in fifty ended in another state."}, "notes": ["A learned potential took the relaxation's first steps, and DFT finished it. No distortion of lower symmetry was looked for, except any that an order of spins or orbitals brings, so the crystal may be unstable against one.", "The hull is built from a list of measured and predicted phases of these elements, in the same method. Most of those were relaxed by a learned potential and then loosely by DFT, which in a few left the potential's cell as it was.", "In our tests the cohesive energies of 22 transition metals missed by 0.4 eV per atom on average, and a compound carries its elements' errors in proportion.", "The formation energy is relative to ω-Ti (lower in r²SCAN+rVV10 than its usual form) and orthorhombic S₈."], "caution": "Some of these results are doubtful; see the notes after them.", "structure": {"cell": {"a": 3.411, "c": 5.74}, "sites": [["Ti", "1a", 0, 0, 0], ["S", "2d", "1/3", "2/3", 0.2448]], "relaxed_in": "r²SCAN+rVV10", "before_relaxation": {"source": "a measured one from the Crystallography Open Database", "space_group": "P-3m1", "cell": {"a": 3.412, "c": 5.695}, "sites": [["Ti", "1a", 0, 0, 0], ["S", "2d", "1/3", "2/3", 0.25]]}}, "values": {"formation_energy_eV_per_atom": -1.515, "energy_above_hull_meV_per_atom": 0, "cohesive_energy_eV_per_atom": 5.2, "band_gap_eV": 0.13, "gap_is_direct": false, "least_direct_gap_eV": 0.61, "density_g_per_cm3": 3.21, "volume_Å3_per_atom": 19.28, "magnetic_order": "none", "dimensions_of_bonding": 2, "is_polar": false, "nearest_neighbours_Å": {"Ti–S": 2.42}, "neighbours": {"Ti": "6 S at 2.42 Å [TiS₆ octahedron]", "S": "3 Ti at 2.42 Å"}, "shortest_distances_of_other_pairs_Å": {"Ti–Ti": 3.41}, "lowest_mixture_of_other_formulas": [{"formula": "Ti13S24", "space_group": "P-1", "share_of_atoms": 0.822, "formation_energy_eV_per_atom": -1.558, "structure_is_from": "the Materials Project"}, {"formula": "TiS3", "space_group": "P2_1/m", "share_of_atoms": 0.178, "formation_energy_eV_per_atom": -1.161, "structure_is_from": "the Materials Project"}], "energy_above_that_mixture_meV_per_atom": -28}, "measured": ["Measured at an unlisted temperature: a = 3.412 Å and c = 5.695 Å (Ehrlich, Zeitschrift für anorganische und allgemeine Chemie 260, 1, 1949; COD 1537865). The relaxed volume is 0.7% larger. In the measured cell, the relaxed fractional coordinates put every atom within 0.03 Å of its measured place.", "The measured enthalpy of formation is −1.406 eV per atom, taken here to be of the form with space group P-3m1 (quoted by Tiwari et al., arXiv:2101.04767, 2021).", "The measured band gap is 0.3 ± 0.1 eV, an indirect gap, at an unstated temperature, by angle-resolved photoemission, on a nearly stoichiometric sample, taken here to be of the form with space group P-3m1 (Barry et al., Journal of Physics C: Solid State Physics, 1983).", "Another published value of the band gap is 0.58 eV, an indirect gap, from Γ to L, at 10 K, by angle-resolved photoemission, on a single crystal, taken here to be of the form with space group P-3m1 (Cui et al., arXiv:1008.1146, 2010).", "The measured bulk modulus is 45.9 GPa, by x-ray diffraction under pressure (from the paper “High Pressure X-ray Diffraction Study of Titanium Disulfide”).", "The measured heat capacity is 22.45 J/(K·mol of atoms), at 298.15 K, by adiabatic calorimetry (Beyer, Journal of Chemical and Engineering Data, 1983).", "The measured standard entropy is 26.07 J/(K·mol of atoms), at 298.15 K, by adiabatic calorimetry (Beyer, Journal of Chemical and Engineering Data, 1983).", "The measured thermal conductivity of the lattice is 6.3 W/(m K), in the basal plane, in a crystal with 1 to 1.5% excess titanium, at 300 K (quoted by Daou et al., arXiv:1504.04135, 2015).", "The measured electron mobility is 15 cm²/(V s), in the basal plane, with 2.8 × 10²⁰ electrons per cm³, at 300 K, by the Hall effect, on a single crystal (Imai et al., arXiv:cond-mat/0111063, 2001).", "A measured enthalpy of formation is usually for about 298 K, and from the elements in their standard states. It includes zero-point motion and the heat that the compound and its elements take up from 0 K, which a calculated formation energy leaves out.", "A measured gap includes the effects of vibrations and of spin–orbit coupling, which usually narrow it, and an optical one is lower again by the exciton's binding. Where the gap is indirect, a value that isn't said to be direct or indirect may be the lowest direct gap.", "Measured: cohesive energy 4.94 eV per atom (heats of formation).", "Measured: cohesive energy 326.2 kcal/mol (CdI2 type).", "Measured: density 3.22 g/cm³ (hexagonal).", "Measured: density 3.22 g/cm³ (approximate).", "Measured: formation enthalpy -400.8 kJ/mol (298.15 K).", "Measured: formation enthalpy -426.9 kJ/mol (powder, combustion calorimetry).", "Measured: formation enthalpy -426.9 kJ/mol, or -1.475 eV/atom (powder, combustion calorimetry).", "Measured: optical gap 0.7 eV (C6 (CdI2 type), 298 K, near-stoichiometric, slightly Ti-rich).", "Measured: volume 18.96 Å³/atom (diffraction).", "Measured: volume 19.14 Å³/atom (diffraction)."], "notes_on_the_results": {"notes": ["With a gap as narrow as this crystal's, r²SCAN+rVV10 can put the wrong valley lowest, as it does in Ge.", "Through its 6 S, Ti shares edges with 6 Ti.", "The strongest bonds, judged by their lengths, form layers, and the shortest contact between those is S–S at 3.53 Å.", "Another structure of this formula, one from the Materials Project in space group R-3m, lies 5 meV per atom above the crystal, which counts as a tie, and its volume is about 2% larger.", "No lower state came from starting with parallel or opposed spins.", "The band gap is indirect, from Γ to L. The least direct gap lies at Γ.", "In r²SCAN+rVV10, a gap as narrow as this crystal's is often half the real one, or less."]}, "run_times": {"relaxation_and_ground_state": ["r²SCAN+rVV10 single point, 6 runs: from 3 s (3 atoms, 288 k-points, light settings) to 5 s (6 atoms, 144 k-points, spin-polarised, light settings) on 4 vCPUs (Intel Xeon), summing to 23 s.", "r²SCAN+rVV10 relaxation, 2 runs (3 atoms): 5 s (375 k-points, 7 steps) and 5 s (847 k-points, 3 steps) on 4 vCPUs (Intel Xeon).", "r²SCAN+rVV10 single point with band energies, 3 runs (3 atoms, 450 k-points): from 3 s (bands at 6 k-points) to 16 s (bands at 20 k-points) on 4 vCPUs (Intel Xeon), summing to 24 s.", "Together these used 3.8 vCPU-minutes."]}}